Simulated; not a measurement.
{"step": "CCHCHC(C)CC* → CCHCHC(C)C* + C*", "face": "Ir(211)", "about": "Part of a network of reactions for the thermal atomic layer deposition of Ir on itself. The slab was cut from the crystal at rev-vdW-DF2's lattice (a = 3.859 Å), and is 8.5 Å thick, with its lowest 50% of atoms held. It has (111) terraces three atoms wide, between (100) steps. In rev-vdW-DF2's tests of this slab with Cl, CO and an adatom, a finer k-mesh than the energies' moved an energy of adsorption by up to 0.008 eV (0.4%), a wider cell (where the site was the same) by 0.009 eV (0.5%), and more held layers by 0.02 eV (1.2%), where the percentages are of those energies' mean size.", "method": "Plane-wave PAW DFT in our DFT code. rev-vdW-DF2 made the structures and vibrations, from starts that learned potentials proposed, and r²SCAN+rVV10, optB88-vdW and RPBE are single points on those structures. optB88-vdW is close kin to rev-vdW-DF2, so their agreement shows little, and RPBE has no dispersion, so it binds large fragments too weakly. A star marks what is adsorbed. Each fragment is alone in its cell on a clean face, where a film that grows is crowded and rough. Energies are electronic, with no zero-point energy unless they say so. The slab is Ir72, with its lowest 36 atoms held, in a cell of 1.09 nm² by 25 Å, with a dipole correction. Its k-mesh is 2×2 shifted for structures and 3×3 shifted for energies, which are extrapolated from a Gaussian smearing of 0.2 eV. Each energy had a search for lower electronic states. rev-vdW-DF2's also tested for a magnet, and the other methods have spin only where it found one. Wavenumbers are with the slab held still, so by the reduced mass the stretch of a bond to one of its atoms is too low, by up to about half where that atom is much the lighter. Reactants and products are each at their lowest found, and apart, from runs that aren't among those timed here. Atoms count as bonded within 1.22 times the sum of their covalent radii plus 0.1 Å, and hollows of different stacking aren't told apart.", "search": "The learned potential PET-MAD began 18 scans and 40 guesses with the bonds half made, and refined the lowest, which it also tried at 24 other places. Another learned potential climbed from 32 copies of the lowest tops. DFT tried 3 of the lowest paths, and a lower one may exist. Moves between sites and conformers are taken to be faster than the step. One calculator jumped between all these structures, which is the likely cause of any warning on its trajectory's energy.", "known_errors": ["Against 15 barriers of small molecules on Ru, Rh, Ir and NiAl, derived from measurements (three are those of functionals that match molecular beams, one of them RPBE), the mean absolute error was 0.41 eV (46% of the mean size) in rev-vdW-DF2, 0.50 (55%) in r²SCAN+rVV10, 0.35 (39%) in optB88-vdW and 0.16 (18%) in RPBE. On average rev-vdW-DF2 put the 7 from the gas 0.56 eV (77%) too low, the 5 splittings on the surface 0.29 eV (31%) too low and the 3 recombinations 0.28 eV (22%) too high. In rev-vdW-DF2, 29 differences between them of over 0.2 eV (0.87 on average) were 58% off, and 86% had the right sign. So rev-vdW-DF2 missed our pass mark (0.2 eV and 25%, with differences under 50% off and 85% right in sign). RPBE met it. Trends between faces are barely tested. No measured case had a halogen, a precursor or a large ligand, or was on Mo or a silicide.", "A random 162 steps were searched again on PET-MAD alone, about three times as hard and from another seed. In rev-vdW-DF2 its top was over 0.1 eV lower (about 14% of a typical barrier) in 24, and that much higher in 11. Only 10 of the lower ones were converged saddles that lead to the products, and those were at most 0.5 eV lower.", "As a test of the program alone, VASP made r²SCAN+rVV10 single points on the same structures for 1099 steps of smaller fragments without spin. Its barriers differed from our DFT code's by a mean 0.004 eV (0.6% of their mean size), and by at most 0.03."], "outcome": "The top is a saddle that was converged on DFT's forces, with a negative curvature along its mode. DFT relaxations from its two sides gave the structures before and after it. Those could stop at 0.05 eV/Å, so either may be a shelf and no true minimum.", "top_above_the_reactants_eV": {"rev-vdW-DF2": 1.8, "r²SCAN+rVV10": 1.82, "optB88-vdW": 1.9, "RPBE": 1.89, "range": "0.10 eV, 5% of their mean size (0.10 eV without RPBE)"}, "reaction_energy_eV": {"rev-vdW-DF2": -0.23, "r²SCAN+rVV10": -0.4, "optB88-vdW": -0.15, "RPBE": -0.19, "range": "0.25 eV, 103% of their mean size (0.25 eV without RPBE)", "signs": "agree"}, "rates": {"about": "By transition-state theory, at kT/h over the highest in free energy of the top and the two sides, with no tunnelling, diffusion or count of equivalent paths. Where two fragments meet, a constant is per site, and is to be multiplied by both coverages. The adsorbate's atoms vibrate harmonically on a rigid slab, with imaginary modes and those under 50 cm⁻¹ raised to that, which understates the entropy of what is loosely bound.", "°C": [200, 300, 400], "forward": {"rev-vdW-DF2_zero_point_change_to_the_top_eV": -0.06, "rev-vdW-DF2_prefactor_over_the_top_at_300_°C_per_s": "6.7e+12", "log10_rate_constant_per_s": {"rev-vdW-DF2": [-5.8, -2.5, -0.2], "r²SCAN+rVV10": [-6.0, -2.7, -0.4], "optB88-vdW": [-6.9, -3.4, -1.0], "RPBE": [-6.8, -3.3, -0.9], "range": [1.1, 0.9, 0.8], "range_without_RPBE": [1.1, 0.9, 0.8]}}, "backward": {"rev-vdW-DF2_zero_point_change_to_the_top_eV": -0.04, "rev-vdW-DF2_prefactor_over_the_top_at_300_°C_per_s": "1.0e+13", "log10_rate_constant_per_s": {"rev-vdW-DF2": [-8.3, -4.6, -1.9], "r²SCAN+rVV10": [-10.3, -6.2, -3.3], "optB88-vdW": [-8.6, -4.8, -2.1], "RPBE": [-8.8, -4.9, -2.2], "range": [2.0, 1.6, 1.4], "range_without_RPBE": [2.0, 1.6, 1.4]}}}, "in_rev-vdW-DF2": {"apart": {"CCHCHC(C)CC*": "C to 2 Ir; C to 1 Ir; C to 3 Ir (×2)", "C*": "C to 3 Ir", "CCHCHC(C)C*": "C to 3 Ir (×2); C to 2 Ir"}, "along_the_path": {"before": {"eV_against_the_top_on_the_structures_mesh": -1.09, "parting_C1–C2_Å": 1.39, "bonded": "C to 3 Ir (×3); C to 1 Ir"}, "top": {"eV_against_the_top_on_the_structures_mesh": 0.0, "parting_C1–C2_Å": 2.02, "bonded": "C to 3 Ir (×3); C to 1 Ir"}, "after": {"eV_against_the_top_on_the_structures_mesh": -0.66, "parting_C1–C2_Å": 2.66, "bonded": "C to 5 Ir; C to 1 Ir; C to 3 Ir (×2)"}}, "at_the_top": {"bonds_to_the_slab_Å": {"C1–Ir(s)": [1.87, 2.0, 2.1], "C2–Ir(s)": [1.88], "C4–Ir(s)": [1.99, 2.02, 2.04], "C9–Ir(s)": [2.04, 2.04, 2.07]}, "own_bonds_Å": {"C2–C3": 1.39, "C3–C4": 1.46, "C3–C5": 1.43, "C5–H6": 1.09, "C5–C7": 1.39, "C7–H8": 1.09, "C7–C9": 1.44}, "bader_charge_e": -1.16, "bader_charges_e": {"C1": -0.39, "C2": -0.21, "C3": 0.03, "C4": -0.34, "C5": 0.02, "H6": 0.06, "C7": 0.01, "H8": 0.06, "C9": -0.39}, "work_function_eV": {"clean": 5.53, "with_it": 5.04}, "d_band_centre_of_the_bonded_atoms_when_clean_eV": -2.08, "largest_move_of_a_slab_atom_Å": 0.28, "wavenumbers_cm-1": "302i 130 252 290 327 372 379 420 437 492 505 571 599 611 656 725 786 899 964 1070 1144 1197 1311 1411 1414 3048 3087", "structure_Å": "C1 0.00 0.00 0.26; C2 1.36 -0.88 1.47; C3 2.17 0.25 1.58; C4 2.68 0.51 0.24; C5 2.40 1.19 2.63; H6 2.20 0.88 3.66; C7 2.85 2.48 2.40; H8 3.06 3.12 3.27; C9 3.03 3.09 1.11; Ir(s) -0.17 1.38 -1.17; Ir(s) 0.60 -2.02 0.18; Ir(s) -1.81 -0.43 0.09; Ir(s) 1.94 -0.37 -1.44; Ir(s) 2.29 2.28 -0.65; Ir(s) 4.46 0.45 -0.65; Ir(s) 2.55 4.80 0.10; Ir(s) 4.80 3.06 0.08"}}, "run_times": ["a search for a fragment's poses with the learned potential PET-MAD (81 atoms): 1,207 s on 16 vCPUs (Intel Xeon).", "a search for a step's saddles with the learned potential PET-MAD (81 atoms): 496 s on 16 vCPUs (AMD EPYC).", "rev-vdW-DF2 search for a saddle and its ends in our DFT code, with the learned potential PET-MAD choosing the steps, 2 runs (81 atoms): 505 to 1,020 s each on 16 vCPUs (Intel Xeon).", "rev-vdW-DF2 relaxation of a slab in our DFT code (72 atoms): 37 s on 16 vCPUs (AMD EPYC).", "rev-vdW-DF2 single point on a slab in our DFT code, with a search for lower electronic states, 3 runs (72 to 81 atoms): 23 to 1,000 s each on 16 vCPUs (AMD EPYC, Intel Xeon).", "r²SCAN+rVV10 single point on a slab in our DFT code, with a search for lower electronic states, 2 runs (72 to 81 atoms): 120 to 247 s each on 16 vCPUs (AMD EPYC, Intel Xeon).", "optB88-vdW single point on a slab in our DFT code, with a search for lower electronic states, 2 runs (72 to 81 atoms): 48 to 99 s each on 16 vCPUs (AMD EPYC, Intel Xeon).", "RPBE single point on a slab in our DFT code, with a search for lower electronic states, 2 runs (72 to 81 atoms): 37 to 60 s each on 16 vCPUs (AMD EPYC, Intel Xeon).", "searches for saddles and their ends with a learned potential, and not DFT (81 atoms): 21 s on one shared H100.", "rev-vdW-DF2 force constants of an adsorbate by finite differences in our DFT code, 2 runs (81 atoms): 489 to 1,713 s each on 16 vCPUs (AMD EPYC, Intel Xeon)."]}